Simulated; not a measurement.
{"formula": "Sr2Cu2Ga3", "space_group": "C2/m", "property": "relaxed structure and formation energy", "method": {"name": "r²SCAN", "program": "dft", "known_error": "On alloys and other crystals with few anions or none in our tests, it missed measured formation enthalpies by 0.05 eV per atom and volumes by 1.5% on average. Its competing phases and elements may have used any of our builds. Put on one zero, their energies agreed within 0.13 meV per atom in nine of ten, but about one magnetic run in fifty ended in another state."}, "notes": ["A learned potential took the relaxation's first steps, and DFT finished it. No distortion of lower symmetry was looked for, except any that an order of spins or orbitals brings, so the crystal may be unstable against one.", "The hull is built from a list of measured and predicted phases of these elements, in the same method. Most of those were relaxed by a learned potential and then loosely by DFT, which in a few left the potential's cell as it was.", "In our tests the cohesive energies of 22 transition metals missed by 0.4 eV per atom on average, and a compound carries its elements' errors in proportion.", "The states at the Fermi level are averaged over about 0.1 eV.", "A label such as Ga1 counts that element's sites, in the structure's order.", "The formation energy is relative to fcc Sr (ferromagnetic in r²SCAN, unlike the real metal; the moments lower that metal by about 8 meV per Sr atom), fcc Cu and α-Ga.", "Our list of phases has no other structure of this formula, so none was compared."], "values": {"formation_energy_eV_per_atom": -0.33, "energy_above_hull_meV_per_atom": 87, "cohesive_energy_eV_per_atom": 3.17, "band_gap_eV": 0.0, "states_at_fermi_level_per_eV_per_atom": 0.36, "unenhanced_sommerfeld_coefficient_mJ_per_K2_per_mol_of_atoms": 0.85, "density_g_per_cm3": 5.22, "volume_Å3_per_atom": 23.25, "magnetic_order": "none", "dimensions_of_bonding": 3, "is_polar": false, "nearest_neighbours_Å": {"Cu–Ga": 2.49, "Ga–Ga": 2.5, "Sr–Cu": 3.13}, "neighbours": {"Sr": "5 Cu at 3.13 to 3.69 Å and 7 Ga at 3.17 to 3.68 Å", "Cu": "4 Ga (2 at 2.49 and 2 at 2.50 Å), 1 Cu at 2.66 Å and 5 Sr at 3.13 to 3.69 Å", "Ga1": "4 Cu at 2.49 Å, 2 Ga at 2.50 Å and 4 Sr at 3.68 Å", "Ga2": "2 Ga at 2.50 and 2.53 Å, 2 Cu at 2.50 Å and 5 Sr (1 at 3.17, 2 at 3.25 and 2 at 3.50 Å)"}, "lowest_mixture_of_other_formulas": [{"formula": "SrCu2Ga", "space_group": "R-3m", "share_of_atoms": 0.571, "formation_energy_eV_per_atom": -0.279, "structure_is_from": "the Materials Project"}, {"formula": "SrGa2", "space_group": "P6/mmm", "share_of_atoms": 0.429, "formation_energy_eV_per_atom": -0.602, "structure_is_from": "the Materials Project"}], "energy_above_that_mixture_meV_per_atom": 87}, "structure": {"cell": {"a": 11.642, "b": 4.204, "c": 6.768, "beta": 100.74}, "sites": [["Sr", "4i", 0.323, 0, 0.2752], ["Cu", "4i", 0.4254, 0, 0.8252], ["Ga", "2a", 0, 0, 0], ["Ga", "4i", 0.0675, 0, 0.3732]], "relaxed_in": "r²SCAN", "before_relaxation": {"source": "a calculated one from the Alexandria database", "space_group": "C2/m", "cell": {"a": 11.577, "b": 4.268, "c": 6.896, "beta": 102.78}, "sites": [["Sr", "4i", 0.322, 0, 0.2708], ["Cu", "4i", 0.4225, 0, 0.8214], ["Ga", "2a", 0, 0, 0], ["Ga", "4i", 0.068, 0, 0.3771]]}}, "notes_on_the_results": {"notes": ["No moments survive from a start with parallel spins."]}, "run_times": {"relaxation_and_ground_state": ["The learned potential PET-MAD, first guess at the structure, which DFT may not use (7 atoms): 10 s on 4 vCPUs (AMD EPYC).", "r²SCAN single point, 3 runs (7 atoms): from 14 s (216 k-points, light settings) to 28 s (216 k-points, spin-polarised, light settings) on 4 vCPUs (Intel Xeon), summing to 63 s.", "r²SCAN single point (7 atoms, 576 k-points): 10 s on 16 vCPUs (Intel Xeon).", "r²SCAN relaxation, 2 runs (7 atoms): 12 s (240 k-points, 6 steps) and 12 s (576 k-points, 4 steps) on 16 vCPUs (Intel Xeon).", "r²SCAN single point with band energies (7 atoms, 288 k-points, bands at 424 k-points): 11 s on 16 vCPUs (Intel Xeon).", "Together these used 17 vCPU-minutes."]}}